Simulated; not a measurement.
{"formula": "MnPd6In3", "space_group": "P2_1/m", "property": "Bader charges", "method": {"name": "r²SCAN, with Bader's analysis of the density", "program": "our DFT code", "known_error": "In our tests on over 100 crystals, our DFT code's and VASP's mean charges of an element differed by 0.01 e in the median, and by about 0.3 e at most, in perchlorates, where our DFT code's match a calculation with all the electrons."}, "notes": ["Sites are numbered by element in the order of the structure's list, and are given only where an element's atoms differ by 0.05 e or more.", "A Bader charge is not an oxidation state: in a salt it's usually smaller, and in an alloy it also counts how the atoms share the space.", "Our own script averages the atoms' charges, and gives any maximum of the density on a bond between two like atoms of a non-metal or metalloid to those atoms.", "Electrons between the atoms, as in an electride, count as an atom's unless the density has a maximum there.", "The remaining notes are on the crystal's structure and ground state.", "A non-collinear magnetic order, of which none was calculated, may be lower.", "r²SCAN can give a metal moments that are too large, or that the real one lacks, and can choose the wrong order."], "structure": {"cell": {"a": 7.608, "b": 4.649, "c": 10.012, "beta": 112.18}, "sites": [["Mn", "2e", 0.0444, 0.25, 0.4196], ["Pd", "2e", 0.1415, 0.25, 0.7081], ["Pd", "2e", 0.3334, 0.25, 0.3234], ["Pd", "2e", 0.5364, 0.25, 0.923], ["Pd", "2e", 0.7496, 0.25, 0.5138], ["Pd", "2e", 0.8425, 0.25, 0.8207], ["Pd", "2e", 0.9359, 0.25, 0.1333], ["In", "2e", 0.2151, 0.25, 0.0163], ["In", "2e", 0.4603, 0.25, 0.6203], ["In", "2e", 0.6407, 0.25, 0.2178]], "relaxed_in": "r²SCAN", "starting_structure": "a calculated one from the Alexandria database"}, "values": {"mean_charges_e": {"Mn": 0.85, "Pd": -0.48, "In": 0.68}, "charges_of_unlike_sites_e": {"Pd1": -0.56, "Pd2": -0.5, "Pd3": -0.5, "Pd4": -0.58, "Pd5": -0.3, "Pd6": -0.44, "In1": 0.74, "In2": 0.67, "In3": 0.62}, "mean_basin_volumes_Å3": {"Mn": 11.7, "Pd": 17.6, "In": 15.6}}, "ground_state": {"method": "r²SCAN", "program": "our DFT code", "energy_above_hull_meV_per_atom": 50, "magnetic_order": "antiferromagnetic"}, "run_times": {"this_property": ["Our DFT code, r²SCAN single point with Bader charges (20 atoms, 270 k-points, spin-polarised): 5.4 min on 16 vCPUs (Intel Xeon)."]}}